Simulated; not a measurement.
{"formula": "Ba3In2Sn9", "space_group": "Immm", "property": "optical response and colour of a metal", "method": {"name": "r²SCAN", "program": "dft", "known_error": "In our tests on 21 metals, its reflectance near 633 nm missed the measured one by 4 percentage points in the median, but by 19 to 28 in copper, TiN and AuAl₂, and in an earlier test by 38 in VN."}, "notes": ["The spectrum is that of independent particles, without local fields or spin–orbit coupling. The free electrons' damping isn't calculated, but taken as 0.1 eV. The transitions between bands are smeared by 0.1 eV, and their lifetimes, which would smooth peaks and dips, are left out.", "A reflectance is a flat surface's at normal incidence, and the colour is that of its mirror reflection in daylight. They and ε are means over polarisations. The film is free-standing and has that mean ε, and the sunlight is AM1.5G. The sphere is far smaller than the wavelength, and a value for a range is a mean over photon energy. The dip is the lowest clear local minimum from 390 to 750 nm, and its place is only rough.", "The lowest plasmon is taken as the first energy at which ε₁ rises through zero with an ε₂ under 2, or under 5 if that zero is sharp. The strongest peak of energy loss can lie far higher. Over 8 eV ε₁ often grazes zero, so the plasmon can be many eV wide, and another zero could have counted. Its energy hasn't been tested against measurement.", "The remaining notes are on the crystal's structure and ground state.", "r²SCAN puts grey tin, the reference for Sn, about 0.1 eV per atom too far below white tin, the metal (against the real difference in Mehl et al., arXiv:2010.07168). So a metal's formation energy can be about 0.1 eV too high for each Sn atom, as our fit to measured intermetallics also finds, with a wide scatter. That changes its energy above the hull only where elemental Sn is a competing phase."], "values": {"unscreened_plasma_energy_of_free_electrons_eV": 3.63, "least_unscreened_plasma_energy_over_polarisations_eV": 2.68, "polarisation_of_plasmon_and_onset": "along a", "lowest_plasmon_eV": 11.28, "interband_onset_eV": null, "reflectance_percent": {"450 nm": 61, "550 nm": 63, "633 nm": 67, "650 nm": 67}, "permittivity_at_633_nm": {"ε1": -12, "ε2": 24}, "dip_in_reflectance": {"wavelength_nm": 460, "reflectance_percent": 60}, "interband_ε2": {"0.5 eV": 82, "0.75 eV": 65, "1 eV": 48, "1.25 eV": 37, "1.5 eV": 32, "2 eV": 23, "3 eV": 15, "5 eV": 4.1}, "plasmonic_quality_−ε1/ε2_at_633_nm": 0.48, "colour_CIELAB": {"L*": 84, "a*": 2, "b*": 2, "C*": 3}, "sunlight_absorbed_by_an_opaque_piece_percent": 33, "daylight_through_a_10_nm_film_percent": 21, "width_of_hyperbolic_range_eV": 0.0, "absorption_of_a_small_sphere_in_water_um2_per_um3": {"400 to 700 nm": 13, "700 to 1350 nm": 3.9}, "mean_interband_ε2_from_800_to_2500_nm": 51}, "structure": {"cell": {"a": 5.27, "b": 11.645, "c": 14.571}, "sites": [["Ba", "2a", 0, 0, 0], ["Ba", "4i", 0, 0, 0.3071], ["In", "4h", 0, 0.1857, 0.5], ["Sn", "2d", 0.5, 0, 0.5], ["Sn", "8l", 0, 0.2755, 0.15], ["Sn", "8l", 0, 0.3603, 0.3473]], "relaxed_in": "r²SCAN", "starting_structure": "a calculated one from the Alexandria database"}, "ground_state": {"method": "r²SCAN", "program": "dft", "energy_above_hull_meV_per_atom": 95, "magnetic_order": "none"}, "notes_on_the_results": {"notes": ["The free electrons' plasma energy is 3.63 eV (4.5 along a, 2.7 along b and 3.4 along c). The plasmon is given for light polarised along a, where the crystal conducts best. With the transitions between bands, the lowest plasmon lies at 11.28 eV, where that polarisation's ε₁ rises through zero and ε₂, with the free electrons' part, is 0.32.", "For light polarised along a, the ε₂ of the transitions between bands is already over 1 at 0.3 eV, the lowest energy that is looked at, so no onset is given. A clear window, in which it stays under 1 just above the plasmon, is looked for only where the plasmon lies under 5 eV.", "At 633 nm, depending on the polarisation, it reflects 71% along a, 65% along b and 65% along c, a contrast of 6 points.", "The absorption of a small sphere of it in water has no strong, clear peak between 0.5 and 5 eV, but rises to 102 μm² per μm³ by 5 eV. The sphere's plasmon needs ε₁ near −3.5 and a small ε₂.", "From 0.54 eV to 1.13 eV, ε₁ is negative for one polarisation and positive for another. But to count as hyperbolic it has to be larger in size than ε₂ in both, and no such range is 0.05 eV wide. Within that stretch it comes nearest at 0.68 eV, where ε is −43 + 87i along a, 17 + 57i along b and −23 + 78i along c."]}, "run_times": {"this_property": ["r²SCAN single point with independent-particle optics (14 atoms, 135 k-points, 228 bands, k·p interpolation between the k-points): 5.2 min on 4 vCPUs (Intel Xeon)."]}}